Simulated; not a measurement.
{"formula": "CuAsO3", "space_group": "R-3", "property": "orbital make-up of the electronic states", "method": {"name": "r²SCAN, with Löwdin's projections of the states", "program": "our DFT code", "known_error": "In our tests on 61 crystals, our DFT code and VASP agreed within 0.05 eV on a centre and 1 point on a share nine times in ten, but another choice of orbitals often changes a share by 10 to 60% of itself, and typically moves a centre by 0.1 eV, or by 0.3 for an early metal's d and 0.7 for a metal's p."}, "notes": ["Our DFT code projects the states on free atoms' orbitals, made orthogonal by Löwdin's method, and our own script averages over energy, so counts and shares are approximate.", "A shell's centre is the mean energy of the middle 80% of its filled states, over all its element's atoms, and its marks are the means around their 10% and 90% points. Its count includes its share of the bonds, so a formally empty shell has one too.", "What a shell has below the lowest energy that is counted, as in the 2s bands of N, O and F, is left out, so its count can be short.", "Energies are from the Fermi level, and states are counted down to −12 eV, or −17 for As 4s. A shell may have gaps between its marks, so its centre is a mean and needn't be a level. Weight in a distant band can pull a mark far out, and the centre too.", "Densities of states are of both spins, and are converged to about 5%, except beside narrow peaks and in dips. Those at the Fermi level are averaged over about 0.1 eV, so beside a steep edge they take in its tail.", "The rest of the states lies in shells that aren't named, such as most elements' outer s, or in no orbital, as between the atoms. Most metals' empty p shells aren't projected on, so their neighbours' counts and shares take in part of that weight.", "The remaining notes are on the crystal's structure and ground state.", "r²SCAN binds monovalent Cu in oxides too weakly against divalent Cu and the metal, by about 0.1 eV for each Cu atom in our test against measurement. So it makes Cu₂O unstable against CuO and Cu, though the real one is stable.", "r²SCAN puts Cu's and Ag's filled d levels too high, so such a compound's gap is typically 0.8 to 1.5 eV too narrow, and can close."], "caution": "The crystal's structure or ground state is in some doubt; see the notes after the results.", "structure": {"cell": {"a": 4.955, "c": 14.847}, "sites": [["Cu", "6c", 0, 0, 0.1187], ["As", "6c", 0, 0, 0.3359], ["O", "18f", 0.0039, 0.3807, 0.93]], "relaxed_in": "r²SCAN", "starting_structure": "a calculated one from the Open Quantum Materials Database"}, "values": {"filled_shells": {"Cu 3d": {"electrons_per_atom": 9.8, "centre_eV": -0.63, "lower_mark_eV": -2.2, "upper_mark_eV": -0.1}, "As 4s": {"electrons_per_atom": 0.8, "centre_eV": -12.2, "lower_mark_eV": -14.1, "upper_mark_eV": -5.5}, "As 4p": {"electrons_per_atom": 1.2, "centre_eV": -8.25, "lower_mark_eV": -9.5, "upper_mark_eV": -5.6}, "O 2p": {"electrons_per_atom": 4.8, "centre_eV": -5.74, "lower_mark_eV": -9.0, "upper_mark_eV": -3.5}}, "states_at_the_fermi_level_per_eV_per_atom": null, "mean_states_per_eV_per_atom_in_ranges_from_the_fermi_level": {"−1.5 to 0 eV": 1.33, "−0.3 to 0 eV": 1.72, "0 to 0.3 eV": 0.015, "0 to 1.5 eV": 0.035}, "shares_at_the_fermi_level_percent": {"Cu 3d": 85, "O 2p": 12, "the rest": 3}, "states_at_the_fermi_level_per_eV_per_atom_of_its_element": null}, "ground_state": {"method": "r²SCAN", "program": "our DFT code", "energy_above_hull_meV_per_atom": 141, "magnetic_order": "none"}, "notes_on_the_results": {"notes": ["No value is given for the states at the Fermi level, since the states vary too steeply with energy there for an average to describe them.", "Within 1.5 eV of the Fermi level the density of states, per eV and atom and averaged over about 0.1 eV, is highest (2.65) at −0.70 eV. It stays above half of that from −1.03 to −0.58 eV. Unaveraged, it is under 0.002, as in a gap or a very light band, from about −3.68 to −1.18 eV.", "The remaining notes are on the crystal's structure and ground state.", "Learned potentials relaxed some other structures of this formula and put them higher, and DFT didn't calculate them, so one may still be lower."]}, "run_times": {"this_property": ["Our DFT code, r²SCAN single point with density of states (10 atoms, 9×9×9 k-mesh, 16×16×16 k-mesh for the density of states): 29 s on 16 vCPUs (AMD EPYC)."]}}